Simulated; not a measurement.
{"formula": "MnSbS2", "space_group": "R-3m", "property": "plasma frequency and Fermi velocity", "method": {"name": "r²SCAN", "program": "The DFT code and BoltzTraP2 26.3.1", "known_error": "In our tests on 28 metals, its plasma frequencies missed the measured ones by 13% in the median and were mostly too high, most of all in the magnets Fe and FeSn, at 1.7 and 2.6 times the measured."}, "notes": ["BoltzTraP2 interpolated the bands from 256 irreducible k-points. The sums over the Fermi surface are at 300 K, without spin–orbit coupling. The plasma frequency is Drude's, unscreened. All electrons are taken to have one mean free path λ, which isn't calculated. Correlations that make electrons heavier are left out.", "These are the figures of the magnetic order that is given, and can change much with that order.", "The remaining notes are on the crystal's structure and ground state.", "Without a U, r²SCAN can turn an insulating sulfide or selenide with moments into a metal, as r²SCAN did GaV₄S₈ in our tests, though most such metals had no gap in HSE06 either.", "r²SCAN can give a metal moments that are too large, or that the real one lacks, and can choose the wrong order."], "structure": {"cell": {"a": 3.503, "c": 24.198}, "sites": [["Mn", "3a", 0, 0, 0], ["Sb", "3b", 0, 0, 0.5], ["S", "6c", 0, 0, 0.3889]], "relaxed_in": "r²SCAN", "starting_structure": "a calculated one from the Alexandria database"}, "values": {"plasma_frequency_eV": 5.09, "rms_fermi_velocity_1e5_m_per_s": 6.76, "resistivity_times_mean_free_path_1e-16_ohm_m2": 14.5, "lowest_plasma_frequency_eV": 3.83, "highest_plasma_frequency_eV": 5.61, "resistivity_times_mean_free_path_along_best_axis_1e-16_ohm_m2": 12.6, "resistivity_times_mean_free_path_along_worst_axis_1e-16_ohm_m2": 20.3, "spin_polarisation_of_current_percent": 6}, "ground_state": {"method": "r²SCAN", "program": "dft", "energy_above_hull_meV_per_atom": 144, "magnetic_order": "ferromagnetic"}, "notes_on_the_results": {"notes": ["The plasma frequency is 5.61 eV in the ab plane and 3.83 along c, with a root mean square of 5.09.", "The resistivity times λ is 12.6 × 10⁻¹⁶ Ω m² in the ab plane and 20.3 along c, with a harmonic mean of 14.5.", "The mean plasma frequency is 3.70 eV for the majority spin and 3.49 eV for the minority spin, which add in squares. In these sums the two spins have 0.39 and 0.07 states per eV and atom, with root-mean-square velocities of 5.35 and 11.9 × 10⁵ m/s. With one relaxation time, the current's spin polarisation is 6%, in favour of the majority spin."]}, "run_times": {"this_property": ["r²SCAN single point with band energies, 3 runs (4 atoms, 3,136 k-points, spin-polarised): from 10 s (bands at 111 k-points) to 18 s (bands at 320 k-points) on 16 vCPUs (AMD EPYC), summing to 40 s.", "BoltzTraP2, band interpolation and Boltzmann transport, 2 runs (4 atoms, 6 bands): 16 s (256 irreducible k-points) and 17 s (111 irreducible k-points) on 4 vCPUs (Intel Xeon).", "Together these used 13 vCPU-minutes."]}}